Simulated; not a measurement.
{"film": "amorphous SiBCN with 8% H", "guest": "Ta", "method": "Plane-wave PAW DFT in our DFT code, at Γ, in fixed periodic cells with one added atom of the guest. Many starts were proposed by a learned potential, and r²SCAN found every structure here, with a cutoff of 330 eV, coarse grids and a held total spin. Energies are single points at those structures, with a free spin and the program's search for lower electronic states, in r²SCAN, r²SCAN+rVV10 and PBEsol at 570 eV, and in HSE06 and DD-PBE0 at 510 eV. (The cutoffs are smooth, and the program's warnings quote their upper ends, 10% higher.) Another method may prefer another site, spin or path than r²SCAN's. DD-PBE0 is PBE0 with 1/ε∞ of exact exchange, here 0.27. A full shell with a wide gap was tested for a magnetic state only in r²SCAN. There is no spin–orbit coupling, and no thermal or zero-point term. A cell's highest filled and lowest empty Kohn–Sham levels are given where they lie at the guest, shifted for its images, which can put them outside the gap.", "cells": "The film is modelled by 5 periodic cells, with no surface, which were chosen from 12 for a low energy and a wide gap. Each was built from chosen groups, with no dangling bond, by Wooten, Winer and Weaire's bond switching on our own rough springs, at a chosen 2.3 g/cm³, so its chemistry is assumed, and a deposited film has more defects. The learned potential PET-MAD-S 1.6 then relaxed each, with or without a brief anneal, and kept whichever of 20 or more local disturbances lowered it, and r²SCAN+rVV10 relaxed it to zero stress. This record uses 3 of them. Once relaxed, the first has a threefold Si, a twofold B and two threefold C, and the second a twofold N.", "check_against_measurements": "We found no measured energy of solution or charge level to check these against. Ten ions' bonds in silica, two silicate glasses and As₂Se₃ were a mean of 3.7% from those in X-ray absorption, and mostly too long, which missed our mark of 3%. The measured ions have compensating charges nearby, which these lack, and six are in a glass of another composition.", "known_errors": "Cells scatter by a median 0.14 eV, and in 10 trials another seed's first search moved the stablest energy by a mean of 0.15 eV (each about 6% of a typical one), and at worst by 0.65 eV. In cells four times as large, 9 energies at charge +1 moved by a mean of 0.02 eV (about 1%), 16 at +2 by 0.10 eV (2%), and 10 at higher charges by 0.25 eV (5%), and at worst by 0.53 eV. About a tenth of charged sites have a potential that is centred away from the guest, and can be further off. VASP's r²SCAN, at the same structures, differed from 21 energies of solution by a mean of 0.04 eV (1.5%). A search twice as hard found a site over 0.1 eV lower for 16 of 81 charges, and ended that much higher for 3. Real films have rarer and deeper sites, and other defects, than a few small cells do, and their density may differ.", "film_alone": {"atoms_in_a_cell": {"Si": 28, "B": 24, "N": 54, "C": 8, "H": 10}, "density_g_per_cm3": 2.4, "r²SCAN_permittivity_at_Γ_as_a_median_of_three_cells": {"static": 6.78, "optical": 3.76}, "gap_at_Γ_eV": {"r²SCAN": 2.57, "r²SCAN+rVV10": 2.55, "PBEsol": 2.1, "HSE06": 3.32, "DD-PBE0": 4.23}, "flaws_summed_over_these_cells": {"Si with 3 bonds": 1, "Si with 5 bonds": 1, "B with 2 bonds": 1, "N with 4 bonds": 4, "C with 3 bonds": 2, "N with 2 bonds": 1, "B with 4 bonds": 2}}, "definitions": "An energy of solution is that of moving one atom from its own crystal (bcc Ta, relaxed in each semilocal method on a dense mesh), or from the vacuum, to the lowest site found in a cell. Any electrons go to or from the middle of that method's gap. A real contact sets another Fermi level, and each eV higher adds the charge × 1 eV, so a negative energy needn't mean that the metal dissolves. A charge is the whole cell's, and needn't be the guest's oxidation state. Its images are corrected by Kumagai and Oba's scheme. Charges from 0 to +4 were tried. A learned potential relaxed over 100 starts in a cell, in its voids and its bonds, and at each charge r²SCAN relaxed the lowest few and some others. The guest replaces no atom, so a slow reaction with the film could end lower. A charge has values only if r²SCAN leaves no loose electron, hole or spin in the film in at least half of the cells, though the film's own bonds may take up or give a pair of electrons. A level under 0 or over the gap lies in a band. Two of the film's atoms count as bonded up to 0.33 Å over their covalent radii's sum, unless both are Si, Ge, B or P and they share two or more N, O or C neighbours. A bond is listed as broken or made only if their distance also changes by over 0.5 Å, and a metal's contacts with metals, Si or Ge aren't listed.", "stablest_charge_at_mid-gap": {"r²SCAN": "+1", "r²SCAN+rVV10": "+1", "PBEsol": "+1", "HSE06": "+1", "DD-PBE0": "+1"}, "its_mean_energy_of_solution_eV": {"from_its_crystal": {"r²SCAN+rVV10": -1.62, "PBEsol": -1.04}, "from_the_free_atom": {"r²SCAN": -9.49, "r²SCAN+rVV10": -9.92, "PBEsol": -9.97, "HSE06": -9.12, "DD-PBE0": -9.14}}, "references'_moments_μB": {"the_free_atom": 3.0}, "mean_charge_levels_over_the_valence_edge_eV": {"r²SCAN": {"+3/+1": 0.17}, "r²SCAN+rVV10": {"+3/+1": 0.18, "+1/0": 1.55}, "PBEsol": {"+3/+1": 0.13, "+1/0": 1.37}, "HSE06": {"+3/+1": 0.74, "+1/0": 2.07}, "DD-PBE0": {"+3/+1": 1.2, "+1/0": 2.54}}, "methods_agree_on": {"the_stablest_charge": true, "the_sign_from_its_crystal": true, "the_sign_from_the_free_atom": true}, "by_charge": {"0": {"mean_from_its_crystal_eV": {"r²SCAN+rVV10": -1.34, "PBEsol": -0.72}, "mean_from_the_free_atom_eV": {"r²SCAN": -9.2, "r²SCAN+rVV10": -9.64, "PBEsol": -9.65, "HSE06": -8.7, "DD-PBE0": -8.71}, "r²SCAN_lowest_sites": {"cell 1": {"film's_bonds_changed": {"broken": {"Si–N": 6, "Si–C": 2, "B–N": 1}, "made": {"Si–N": 4, "Si–C": 2, "Si–Si": 1, "Si–B": 1}}, "guest's_Bader_charge_e": 2.28, "cell's_moment_μB": 1.0, "guest's_Hirshfeld_moment_μB": 0.69, "highest_filled_level": {"over_the_film's_valence_edge_eV": 0.89, "share_on_the_guest": 0.56}, "lowest_empty_level": {"over_the_film's_valence_edge_eV": 2.37, "share_on_the_guest": 0.37}}, "cell 2": {"from_its_crystal_eV": -1.19, "film's_bonds_changed": {"broken": {"Si–N": 4, "B–N": 2, "N–H": 1}, "made": {"Si–N": 2, "B–N": 1}}, "neighbours_Å": "H 1.77, N 2.03, N 2.09, N 2.12, N 2.38, N 2.47", "cell's_moment_μB": 1.0, "guest's_Hirshfeld_moment_μB": 0.67, "highest_filled_level": {"over_the_film's_valence_edge_eV": 1.69, "share_on_the_guest": 0.52}}, "cell 3": {"from_its_crystal_eV": -0.57, "film's_bonds_changed": {"broken": {"Si–N": 3, "B–N": 4}, "made": {"Si–Si": 1, "Si–N": 1, "B–N": 2}}, "neighbours_Å": "N 1.98, N 2.10, N 2.12, B 2.30, N 2.31, N 2.74", "cell's_moment_μB": 1.0, "guest's_Hirshfeld_moment_μB": 0.7, "highest_filled_level": {"over_the_film's_valence_edge_eV": 2.01, "share_on_the_guest": 0.55}}}}, "+1": {"mean_from_its_crystal_eV": {"r²SCAN+rVV10": -1.62, "PBEsol": -1.04}, "mean_from_the_free_atom_eV": {"r²SCAN": -9.49, "r²SCAN+rVV10": -9.92, "PBEsol": -9.97, "HSE06": -9.12, "DD-PBE0": -9.14}, "r²SCAN_lowest_sites": {"cell 1": {"charge_correction_in_that_eV": 0.16, "film's_bonds_changed": {"broken": {"Si–N": 7, "B–C": 1, "B–N": 1, "N–H": 1}, "made": {"Si–C": 1, "Si–N": 5, "B–N": 1, "B–H": 1}}, "neighbours_Å": "N 2.00, N 2.05, N 2.14, N 2.24, Si 2.55, C 2.69", "guest's_Bader_charge_e": 2.26, "cell's_moment_μB": 0, "highest_filled_level": {"over_the_film's_valence_edge_eV": -0.28, "share_on_the_guest": 0.22}, "lowest_empty_level": {"over_the_film's_valence_edge_eV": 1.55, "share_on_the_guest": 0.56}}, "cell 2": {"from_its_crystal_eV": -1.55, "charge_correction_in_that_eV": 0.19, "film's_bonds_changed": {"broken": {"Si–N": 4, "B–N": 2, "N–H": 1}, "made": {"Si–N": 2, "B–N": 1}}, "neighbours_Å": "H 1.76, N 1.98, N 2.06, N 2.15, N 2.21, N 2.32", "guest's_Bader_charge_e": 2.6, "cell's_moment_μB": 0, "lowest_empty_level": {"over_the_film's_valence_edge_eV": 1.68, "share_on_the_guest": 0.48}, "atoms_within_3.6_Å_of_the_guest_xyz": "H -0.98 -0.80 -1.22; N 0.19 -1.61 1.14; N -1.37 0.84 1.30; N 1.42 1.61 0.08; N 1.78 -0.63 -1.16; N -1.11 1.75 -1.03; H -0.41 2.42 -0.71; Si 2.44 0.96 -1.16; B 1.09 -2.68 0.68; Si -2.33 1.84 0.23; B -1.04 0.81 2.72; B 1.96 2.31 1.19; Si -0.92 -2.19 2.37; N 2.55 -2.45 0.64"}, "cell 3": {"from_its_crystal_eV": -1.34, "charge_correction_in_that_eV": 0.21, "film's_bonds_changed": {"broken": {"Si–N": 3, "B–N": 4}, "made": {"Si–Si": 1, "Si–N": 1, "B–N": 2}}, "neighbours_Å": "N 1.96, N 2.03, N 2.04, N 2.24, B 2.33, N 2.64", "cell's_moment_μB": 0, "lowest_empty_level": {"over_the_film's_valence_edge_eV": 1.82, "share_on_the_guest": 0.54}}}}, "+2": {"mean_from_its_crystal_eV": {"r²SCAN": -0.18, "r²SCAN+rVV10": -0.24, "PBEsol": 0.23}, "mean_from_the_free_atom_eV": {"r²SCAN": -8.1, "r²SCAN+rVV10": -8.55, "PBEsol": -8.7, "HSE06": -7.85, "DD-PBE0": -7.87}, "r²SCAN_lowest_sites": {"cell 1": {"charge_correction_in_that_eV": 0.84, "film's_bonds_changed": {"broken": {"Si–N": 7, "B–C": 1, "B–N": 1, "N–H": 1}, "made": {"Si–C": 1, "Si–N": 5, "B–N": 1, "B–H": 1}}, "neighbours_Å": "N 2.02, N 2.03, N 2.03, N 2.25, C 2.52, Si 2.82", "guest's_Bader_charge_e": 2.42, "cell's_moment_μB": 1.0, "guest's_Hirshfeld_moment_μB": 0.35, "lowest_empty_level": {"over_the_film's_valence_edge_eV": 0.39, "share_on_the_guest": 0.37}, "atoms_within_3.6_Å_of_the_guest_xyz": "N 0.09 -1.41 1.45; N 0.51 -1.45 -1.33; N -1.52 -0.17 -1.34; N -1.04 0.89 1.79; B -0.82 -1.22 -1.96; C 1.62 1.64 -1.02; Si 2.78 -0.24 0.37; Si 1.36 -1.30 2.52; B 2.24 2.23 0.37; B 2.50 0.58 -1.92; Si -2.85 0.91 -1.30; Si -1.11 -2.60 1.65; N 2.90 1.24 1.19; N -1.96 2.39 -1.47; Si -2.74 1.20 1.67; N 2.77 -1.44 1.55; B -0.95 3.26 -0.94; N -3.48 0.50 0.27; Si -0.23 1.46 3.23; N 3.37 -0.29 -1.18"}, "cell 2": {"from_its_crystal_eV": -0.01, "charge_correction_in_that_eV": 1.06, "film's_bonds_changed": {"broken": {"Si–N": 2, "B–N": 2}, "made": {"Si–N": 1}}, "guest's_Bader_charge_e": 2.28, "cell's_moment_μB": 1.0, "guest's_Hirshfeld_moment_μB": 0.8, "highest_filled_level": {"over_the_film's_valence_edge_eV": -0.71, "share_on_the_guest": 0.64}, "lowest_empty_level": {"over_the_film's_valence_edge_eV": 0.8, "share_on_the_guest": 0.54}}, "cell 3": {"from_its_crystal_eV": -0.16, "charge_correction_in_that_eV": 0.86, "film's_bonds_changed": {"broken": {"Si–N": 3, "B–N": 4}, "made": {"Si–Si": 1, "Si–N": 1, "B–N": 2}}, "neighbours_Å": "N 1.97, N 1.97, N 1.98, N 2.25, B 2.50, N 2.52", "guest's_Bader_charge_e": 2.49, "cell's_moment_μB": 1.0, "guest's_Hirshfeld_moment_μB": 0.27, "lowest_empty_level": {"over_the_film's_valence_edge_eV": 0.01, "share_on_the_guest": 0.24}}}}}, "charges_with_no_value": {"+4": "In r²SCAN a hole lies in the film, or in a new bond between its anions, in most or all of the cells."}, "doubts": ["Some of these results are doubtful; see the notes after them."], "notes_on_the_results": {"doubts": ["At charge 0 in cell 1, the guest binds to or undoes a flaw of the cell's own (C with 3 bonds, N with 4 bonds, Si with 3 bonds, Si with 5 bonds), which may hold some of the charge, and may be rarer in a real film.", "At charge 0 in cell 1, the film ends 0.38 eV lower in r²SCAN once the guest is taken out again, and that gain isn't counted.", "At charge 0 in cell 2, the film is close to its structure at another charge, which ends 0.76 eV lower in r²SCAN once the guest is taken out, and that gain isn't counted here either.", "At charge 0 in cell 3, the guest binds to or undoes a flaw of the cell's own (B with 4 bonds), which may hold some of the charge, and may be rarer in a real film.", "At charge 0, the cells' sites rank quite differently in PBEsol, HSE06 and DD-PBE0 than in r²SCAN, so the mean there is probably too high, and its levels unsure.", "At charge +1 in cell 1, the guest binds to or undoes a flaw of the cell's own (C with 3 bonds, N with 4 bonds, Si with 3 bonds, Si with 5 bonds), which may hold some of the charge, and may be rarer in a real film.", "At charge +1 in cell 1, a site that was lower only by the film's own settling was passed over.", "At charge +1 in cell 2, the film ends 0.76 eV lower in r²SCAN once the guest is taken out again, and that gain isn't counted.", "At charge +1 in cell 3, the guest binds to or undoes a flaw of the cell's own (B with 4 bonds), which may hold some of the charge, and may be rarer in a real film.", "At charge +2 in cell 1, the guest binds to or undoes a flaw of the cell's own (C with 3 bonds, N with 4 bonds, Si with 3 bonds, Si with 5 bonds), which may hold some of the charge, and may be rarer in a real film.", "At charge +2 in cell 2, a site that was lower only by the film's own settling was passed over.", "At charge +2 in cell 3, the guest binds to or undoes a flaw of the cell's own (B with 4 bonds), which may hold some of the charge, and may be rarer in a real film.", "At charge +3 in cell 1, the guest binds to or undoes a flaw of the cell's own (C with 3 bonds, N with 4 bonds, Si with 3 bonds, Si with 5 bonds), which may hold some of the charge, and may be rarer in a real film.", "At charge +3 in cell 2, in PBEsol, a hole lies in the film, or in a new bond between its anions.", "At charge +3 in cell 2, in r²SCAN, r²SCAN+rVV10, HSE06 and DD-PBE0, much of the spin lies in the film, away from the guest.", "At charge +3 in cell 2, the guest binds to or undoes a flaw of the cell's own (N with 2 bonds), which may hold some of the charge, and may be rarer in a real film.", "At charge +3 in cell 2, the film ends 1.49 eV lower in r²SCAN once the guest is taken out again, and that gain isn't counted.", "At charge +3 in cell 3, the guest binds to or undoes a flaw of the cell's own (B with 4 bonds), which may hold some of the charge, and may be rarer in a real film.", "At charge +3, the cells' sites rank quite differently in HSE06 and DD-PBE0 than in r²SCAN, so the mean there is probably too high, and its levels unsure."]}, "run_times": ["the guest's starting places, by geometry alone, 3 runs: 11 to 13 s each on 4 vCPUs (AMD EPYC 9755).", "relaxations with a learned potential, and not DFT, 30 runs (125 atoms): 3 to 43 s each on one shared H100.", "relaxations at each charge, in r²SCAN at the searches' cutoff, in our DFT code, 3 runs (125 atoms): 247 to 291 s each on one H100.", "relaxations at each charge, in r²SCAN at the searches' cutoff, in our DFT code, 3 runs (125 atoms): 1,842 to 2,876 s each on 4 vCPUs (AMD EPYC 9755).", "single points in r²SCAN, then r²SCAN+rVV10, then PBEsol, with the search for lower states, in our DFT code, 18 runs (124 to 125 atoms): 41 to 310 s each on 8 vCPUs (AMD EPYC, AMD EPYC 9755).", "single points in HSE06, then DD-PBE0, with the search for lower states, in our DFT code, 3 runs (124 atoms): 13 to 15 s each on one H200.", "relaxations of the film with the guest taken out, in r²SCAN at the searches' cutoff, in our DFT code, 7 runs (124 atoms): 99 to 963 s each on 4 vCPUs (AMD EPYC, AMD EPYC 9755).", "single points in r²SCAN, with the search for lower states, in our DFT code, 7 runs (124 atoms): 57 to 760 s each on 8 vCPUs (AMD EPYC 9755).", "single points in HSE06, then DD-PBE0, with the search for lower states, in our DFT code, 15 runs (125 atoms): 26 to 64 s each on one H100.", "the free atom in r²SCAN, in our DFT code (1 atoms): 185 s on 8 vCPUs (Intel Xeon).", "the free atom in r²SCAN+rVV10, in our DFT code (1 atoms): 312 s on 8 vCPUs (Intel Xeon).", "the free atom in PBEsol, in our DFT code (1 atoms): 91 s on 8 vCPUs (AMD EPYC).", "the free atom in HSE06, in our DFT code (1 atoms): 146 s on 8 vCPUs (AMD EPYC).", "the free atom in DD-PBE0, in our DFT code (1 atoms): 240 s on 8 vCPUs (Intel Xeon 6975P-C).", "the guest's own crystal, relaxed in r²SCAN, in our DFT code (1 atoms): 25 s on 8 vCPUs (Intel Xeon).", "the guest's own crystal, relaxed in r²SCAN+rVV10, in our DFT code (1 atoms): 25 s on 8 vCPUs (Intel Xeon).", "the guest's own crystal, relaxed in PBEsol, in our DFT code (1 atoms): 19 s on 8 vCPUs (AMD EPYC)."]}